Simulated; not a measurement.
{"series": "Capture at the levels of B_Al–Zr_Al in wurtzite AlN", "what_changes": "the charge", "about": "These values are gathered from the members' own records, and the series may have further members that aren't given here. A pair of members is compared in the methods that have both. The methods disagree on it if two put it in opposite orders, each by more than any stated margin, and it's otherwise too close to tell if one is within that margin. Signs are counted likewise. A percentage is null where the mean size is within the margin. Agreement between methods doesn't show that they're right.", "quantities": [{"quantity": "the level above the valence band, in eV", "methods_and_checks": ["DFT, in supercells of 120 to 224 sites, with the screened hybrid HSE06, r²SCAN with 1/ε∞ of exact exchange (DD-r²SCAN), the middle-range hybrid HISS and plain r²SCAN. Each has its own band edges and its own curves, along the line between the two charges' minima. A small v is a vacancy. HSE06's levels passed their lab check, missing 55 measured ones, mostly in Si, Ge and GaN, by 0.13 eV on average (10% of the gap), while HISS's and r²SCAN's failed it. HSE06's differences within a host missed by 0.14 eV, nearly their own mean size, its only three in oxides were about 0.4 eV too shallow, and no gate oxide or silicon nitride was checked."], "members": [{"member": "(+1/0)", "HSE06": 4.34, "DD-r²SCAN": 4.85, "HISS": 4.83, "r²SCAN": 3.8}, {"member": "(0/-1)", "HSE06": 5.02, "DD-r²SCAN": 5.52, "HISS": 5.6, "r²SCAN": 4.4}, {"member": "(-1/-2)", "note": "It's outside the gap in r²SCAN.", "HSE06": 5.49, "DD-r²SCAN": 6.12, "HISS": 6.14, "r²SCAN": 4.93}], "agreement": {"margin": 0.03, "all methods": {"on_each_member's_sign": {"agree": 3, "disagree": 0}, "on_each_pair's_order": {"agree": 3, "disagree": 0}}, "DD-r²SCAN against HSE06": {"on_each_member's_sign": {"agree": 3, "disagree": 0}, "on_each_pair's_order": {"agree": 3, "disagree": 0}, "mean_difference": 0.547, "mean_absolute_difference_as_percent_of_the_mean_size": 11.0, "mean_absolute_difference_in_changes_between_members_as_percent_of_their_mean_size": 11.3}, "HISS against HSE06": {"on_each_member's_sign": {"agree": 3, "disagree": 0}, "on_each_pair's_order": {"agree": 3, "disagree": 0}, "mean_difference": 0.573, "mean_absolute_difference_as_percent_of_the_mean_size": 11.6, "mean_absolute_difference_in_changes_between_members_as_percent_of_their_mean_size": 13.9}, "r²SCAN against HSE06": {"on_each_member's_sign": {"agree": 3, "disagree": 0}, "on_each_pair's_order": {"agree": 3, "disagree": 0}, "mean_difference": -0.573, "mean_absolute_difference_as_percent_of_the_mean_size": 11.6, "mean_absolute_difference_in_changes_between_members_as_percent_of_their_mean_size": 7.0}}}, {"quantity": "the mean of the two charges' relaxation energies, in eV", "methods_and_checks": ["DFT, in supercells of 120 to 224 sites, with the screened hybrid HSE06, r²SCAN with 1/ε∞ of exact exchange (DD-r²SCAN), the middle-range hybrid HISS and plain r²SCAN. Each has its own band edges and its own curves, along the line between the two charges' minima. A small v is a vacancy. These missed their lab check: 20 in HSE06, mostly in GaN, were too large by 0.17 eV on average (53% of their mean), as an offset and not a factor, though changes within a host were good to 28%."], "members": [{"member": "(+1/0)", "HSE06": 0.76, "DD-r²SCAN": 0.81, "HISS": 0.82, "r²SCAN": 0.76}, {"member": "(0/-1)", "HSE06": 0.76, "DD-r²SCAN": 0.85, "HISS": 0.83, "r²SCAN": 0.78}, {"member": "(-1/-2)", "HSE06": 1.13, "DD-r²SCAN": 1.13, "HISS": 1.24, "r²SCAN": 1.03}], "agreement": {"margin": 0.03, "all methods": {"on_each_member's_sign": {"agree": 3, "disagree": 0}, "on_each_pair's_order": {"disagree": 0}}, "DD-r²SCAN against HSE06": {"on_each_member's_sign": {"agree": 3, "disagree": 0}, "on_each_pair's_order": {"disagree": 0}, "mean_difference": 0.0467, "mean_absolute_difference_as_percent_of_the_mean_size": 5.3, "mean_absolute_difference_in_changes_between_members_as_percent_of_their_mean_size": 24.3}, "HISS against HSE06": {"on_each_member's_sign": {"agree": 3, "disagree": 0}, "on_each_pair's_order": {"disagree": 0}, "mean_difference": 0.08, "mean_absolute_difference_as_percent_of_the_mean_size": 9.1, "mean_absolute_difference_in_changes_between_members_as_percent_of_their_mean_size": 13.5}, "r²SCAN against HSE06": {"on_each_member's_sign": {"agree": 3, "disagree": 0}, "on_each_pair's_order": {"disagree": 0}, "mean_difference": -0.0267, "mean_absolute_difference_as_percent_of_the_mean_size": 4.5, "mean_absolute_difference_in_changes_between_members_as_percent_of_their_mean_size": 32.4}}}, {"quantity": "the classical barrier to capturing an electron, in eV, where the level is in the gap and the curves give one under 2.5", "methods_and_checks": ["DFT, in supercells of 120 to 224 sites, with the screened hybrid HSE06, r²SCAN with 1/ε∞ of exact exchange (DD-r²SCAN), the middle-range hybrid HISS and plain r²SCAN. Each has its own band edges and its own curves, along the line between the two charges' minima. A small v is a vacancy. These missed their lab check: half of 16 in HSE06 were 0.12 to 2.3 eV where the measured activation energy is under 0.09, so a high one doesn't show that the real capture is slow."], "members": [{"member": "(+1/0)", "r²SCAN": 0.06}, {"member": "(0/-1)", "HSE06": 0.01, "DD-r²SCAN": 0.04, "HISS": 0.02, "r²SCAN": 0.02}, {"member": "(-1/-2)", "DD-r²SCAN": 0.08}]}]}